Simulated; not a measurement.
{"formula": "TlPbRhF6", "space_group": "P-31c", "property": "effective masses", "method": {"name": "r²SCAN without spin–orbit coupling or phonons, as the bare bands' conductivity masses, averaged over each edge's carriers at 300 K", "program": "The DFT code and BoltzTraP2 26.3.1"}, "notes": ["A carrier's mass is the harmonic mean over directions.", "The distance to the next band is the least at one k-point, among the states within 0.1 eV of the edge.", "Spin–orbit coupling on its heavy atoms can change the masses markedly.", "The remaining notes are on the crystal's structure and ground state.", "In our tests on compounds of Rh, Ir, Pd, Pt or Au with oxygen or a halogen, the gap in r²SCAN was typically 30 to 50% narrower than HSE06's, which may itself be too wide.", "With spin–orbit coupling a gap in r²SCAN is usually too narrow, so it needn't be nearer the real one than the gap without."], "caution": "Some of these results are doubtful; see the notes after them.", "values": {"electron_mass_mₑ": 3.6, "electron_masses_by_direction_mₑ": {"in the ab plane": 3.3, "along c": 4.5}, "electron_density_of_states_mass_mₑ": 9.2, "effective_density_of_conduction_states_at_300_K_per_cm3": 7e+20, "conduction_bottom_at": "M", "distance_to_the_next_conduction_band_eV": 0.0, "hole_mass_mₑ": 12, "hole_masses_by_direction_mₑ": {"in the ab plane": 14, "along c": 8.4}, "hole_density_of_states_mass_mₑ": 18, "effective_density_of_valence_states_at_300_K_per_cm3": 1.9e+21, "valence_top_at": "M", "distance_to_the_next_valence_band_eV": 0.0}, "structure": {"cell": {"a": 6.082, "c": 10.639}, "sites": [["Tl", "2b", 0, 0, 0], ["Pb", "2c", "1/3", "2/3", 0.25], ["Rh", "2d", "2/3", "1/3", 0.25], ["F", "12i", 0.0584, 0.3987, 0.6455]], "relaxed_in": "r²SCAN", "starting_structure": "a calculated one from the Alexandria database"}, "ground_state": {"method": "r²SCAN", "program": "dft", "energy_above_hull_meV_per_atom": 59, "magnetic_order": "none"}, "notes_on_the_results": {"on_the_method": {"known_error": "We have no test on bands as narrow as its electrons' and holes', whose masses depend strongly on the functional, and whose real carriers often hop as small polarons."}}, "run_times": {"this_property": ["r²SCAN single point with band energies, 2 runs (18 atoms, 48 k-points): 9 s (bands at 1 k-point) and 18 s (bands at 28 k-points) on 4 vCPUs (Intel Xeon).", "r²SCAN single point with band energies, 4 runs (18 atoms, 48 k-points): from 11 s (bands at 169 k-points) to 71 s (bands at 320 k-points) on 16 vCPUs (Intel Xeon), summing to 2.1 min.", "BoltzTraP2, band interpolation and Boltzmann transport (18 atoms, 10 bands, 298 irreducible k-points): 6 s on 4 vCPUs (AMD EPYC).", "Together these used 35 vCPU-minutes."]}}